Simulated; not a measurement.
{"formula": "Y2Ti4Ga3N3", "space_group": "C2/c", "property": "plasma frequency and Fermi velocity", "method": {"name": "r²SCAN", "program": "The DFT code and BoltzTraP2 26.3.1", "known_error": "In our tests on 28 metals, its plasma frequencies missed the measured ones by 13% in the median and were mostly too high, most of all in the magnets Fe and FeSn, at 1.7 and 2.6 times the measured."}, "notes": ["BoltzTraP2 interpolated the bands from 3852 irreducible k-points. The sums over the Fermi surface are at 300 K, without spin–orbit coupling. The plasma frequency is Drude's, unscreened. All electrons are taken to have one mean free path λ, which isn't calculated. Correlations that make electrons heavier are left out."], "structure": {"cell": {"a": 9.457, "b": 5.456, "c": 13.835, "beta": 103.2}, "sites": [["Y", "8f", 0.0425, 0.0809, 0.886], ["Ti", "8f", 0.1089, 0.4083, 0.0771], ["Ti", "8f", 0.2285, 0.4204, 0.4229], ["Ga", "4e", 0, 0.4332, 0.25], ["Ga", "8f", 0.2427, 0.1586, 0.2509], ["N", "4c", 0.25, 0.25, 0], ["N", "8f", 0.0865, 0.2596, 0.4998]], "relaxed_in": "r²SCAN", "starting_structure": "a calculated one from the Open Quantum Materials Database"}, "values": {"plasma_frequency_eV": 2.52, "rms_fermi_velocity_1e5_m_per_s": 2.71, "resistivity_times_mean_free_path_1e-16_ohm_m2": 22.3, "lowest_plasma_frequency_eV": 1.61, "highest_plasma_frequency_eV": 3.07, "resistivity_times_mean_free_path_along_best_axis_1e-16_ohm_m2": 15.9, "resistivity_times_mean_free_path_along_worst_axis_1e-16_ohm_m2": 46.5}, "ground_state": {"method": "r²SCAN", "program": "dft", "energy_above_hull_meV_per_atom": 18, "magnetic_order": "none"}, "notes_on_the_results": {"notes": ["The plasma frequency is 3.07 eV at 9° from a, 2.65 along b and 1.61 at 9° from the normal to the ab plane, with a root mean square of 2.52. On their own k-mesh, these sums have 0.48 states per eV and atom at the Fermi level.", "The resistivity times λ is 15.9 × 10⁻¹⁶ Ω m² at 8° from a, 20.0 along b and 46.5 at 8° from the normal to the ab plane, with a harmonic mean of 22.3."]}, "run_times": {"this_property": ["r²SCAN single point with band energies, 12 runs (24 atoms, 147 k-points): from 17 s (bands at 70 k-points) to 94 s (bands at 963 k-points) on 16 vCPUs (AMD EPYC), summing to 12 min.", "BoltzTraP2, band interpolation and Boltzmann transport, 4 runs (24 atoms, 9 bands): from 2 s (70 irreducible k-points) to 7 s (1,214 irreducible k-points) on 4 vCPUs (AMD EPYC), summing to 15 s.", "BoltzTraP2, band interpolation and Boltzmann transport (24 atoms, 9 bands, 3,852 irreducible k-points): 63 s on 32 vCPUs (AMD EPYC).", "Together these used 3.9 vCPU-hours."]}}